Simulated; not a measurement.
{"what": "The passage of one Co atom through monolayer 1T-SnS₂ with no defect.", "series": ["Metals through monolayer 1T-SnS₂ with no defect (the metal changes)", "Co through openings in monolayer 1T-SnS₂ (the opening changes)", "Co through sheets with no defect (the sheet changes)"], "method": "Plane-wave PAW DFT in our DFT code, with a smooth cutoff about 510 eV, Gaussian smearing of 0.01 eV, a dipole correction and a search for lower electronic states at each minimum and top. Structures, and every value that names no other method, are from r²SCAN+rVV10 on Γ alone, at its own lattice constant. The values of HSE06+rVV10, rev-vdW-DF2, RPBE are single points at those structures, and not their own minima or saddles. HSE06's rVV10 has our DFT code's own fitted damping. RPBE has no dispersion. Each value under energies includes the change that r²SCAN+rVV10 gave on a Γ-centred 3×3 k-mesh. The periodic cell is neutral, with one guest, and the sheet free-standing, with no substrate, metal film or field. Energies are static, with no zero-point or thermal terms, and with collinear spin and no spin–orbit coupling.", "search": "The learned potential PET-MAD-S 1.6 proposed the structures: it dropped the atom on up to ten spots of each face (or of one, where they're alike) and put it at 16 random places in the sheet, all within 2.4 Å of the cell's middle, and relaxed 7 ways through, of which 2 had their minima relaxed in DFT. The minima and tops given here were then relaxed in r²SCAN+rVV10, with every atom free and the cell fixed, the tops by a climbing elastic band. The atom was also dropped on any of the usual sites that those lacked in r²SCAN+rVV10 itself. The path is the lowest over all those hops, which may be joined through copies by symmetry. Hops that looked far lower than the highest weren't climbed. No path was tried on which the atom stays behind in place of one of the sheet's, so a lower route may exist.", "lab_check": "The barriers are unchecked, as we found no measured one for a metal's passage through a known opening. Against related measurements, mostly on supported sheets or bulk crystals, r²SCAN+rVV10 missed two of our marks. Taking a top under the free atom's energy plus 0.3 eV as passable, it gave 4 of 5 reported outcomes (3 of them inferred with DFT's help), but not the only one that was blocked, Au at bilayer silica. For K on graphene it gave a binding 46% (0.46 eV) stronger, and a height just over 7% lower, than those on graphite, against marks of 25% and 7%. It met our marks on 6 bond lengths in graphene's holes (1.2% off on average; 4 are EXAFS fits of N-doped carbon powders) and on adatoms' sites and magnetism (5 of 6 right, but not Co's site).", "known_errors": "The search can miss a lower path or minimum. A second one, with other random starts and twice the effort, moved 5 of 58 random cases' barriers by over 0.1 eV: one down by 0.4 eV (53%), and four up by 8 to 14%. Another learned potential led DFT to a barrier over 0.1 eV lower in 2 of 27 (by 4 to 5%), and to such a deeper minimum in 1 of 28 (by 7% of its binding). Cells about twice as large moved 10 barriers by 0.05 eV on average (1.5% of their mean, but 45% of the smallest), and their binding energies by up to 7%, though the cases that depend most on the k-mesh weren't among them. In 4 cases VASP, on the same structures, differed by up to 0.02 eV in the barrier (at most 8%) and up to 0.13 eV in the binding energy (29% of that one).", "definitions": "A minimum counts if the guest has pulled none of the sheet's atoms from its place, or else only where no other was found. A landing is the lowest such one that an atom dropped from that side relaxed into, which can lie within the sheet, or at which the proposed paths stopped at over 2.0 Å from the middle on that side, if the way from there has the same top. A barrier is the path's top over that landing, so it leaves out the energy to get away again afterwards. The binding energy is the free atom's and the empty sheet's, less that of the deepest minimum that counts, which needn't lie on the path. A height is over the sheet's middle plane, as that lies about the atom. The solid metal is hcp Co. An atom is out of its place if it has lost over half of its bonds or, except at a landing, if the guest has taken its site. Such exchanges weren't searched for, and can lie much deeper.", "empty_sheet": {"cell": "Sn16S32", "unstrained_lattice_constant_A": 3.655, "faces_are_alike": true, "widest_straight_channel_radius_to_the_nuclei_A": 1.21, "cell_moment_muB": {"r²SCAN+rVV10": 0.0, "HSE06+rVV10": 0.0, "rev-vdW-DF2": 0.0, "RPBE": 0.0}, "highest_filled_and_lowest_empty_level_from_the_upper_vacuum_eV": {"r²SCAN+rVV10": [-7.16, -5.14], "HSE06+rVV10": [-7.49, -4.97]}}, "free_atom_moment_muB": {"r²SCAN+rVV10": 3.0, "HSE06+rVV10": 3.0, "rev-vdW-DF2": 3.0, "RPBE": 3.0}, "energies": {"barrier_from_above_eV": {"r²SCAN+rVV10": 2.18, "HSE06+rVV10": 2.33, "rev-vdW-DF2": 2.07, "RPBE": 2.08}, "binding_energy_eV": {"r²SCAN+rVV10": 3.97, "HSE06+rVV10": 2.92, "rev-vdW-DF2": 4.48, "RPBE": 3.64}, "top_over_the_free_atom_eV": {"r²SCAN+rVV10": -1.79, "HSE06+rVV10": -0.6, "rev-vdW-DF2": -2.42, "RPBE": -1.56}, "deepest_minimum_over_the_solid_metal_eV": {"r²SCAN+rVV10": 0.92}, "top_over_the_solid_metal_eV": {"r²SCAN+rVV10": 3.1}}, "rates": {"about": "log₁₀ of the passages a second of an atom at the upper landing, by Arrhenius's law with an assumed, and not calculated, attempt frequency of 10¹³ per second. It leaves out getting away on the far side, and the atom's leaving by easier ways.", "at_100_C": {"r²SCAN+rVV10": -16.4, "HSE06+rVV10": -18.5, "rev-vdW-DF2": -15.0, "RPBE": -15.1, "spread_in_decades": 3.5}, "at_400_C": {"r²SCAN+rVV10": -3.3, "HSE06+rVV10": -4.4, "rev-vdW-DF2": -2.5, "RPBE": -2.6, "spread_in_decades": 1.9}}, "top_of_the_path": {"nearest_neighbours_A": {"S": [1.96], "Sn": [2.4, 2.41, 2.66]}, "guest_hirshfeld_moment_muB": 1.09, "guest_bader_charge_e": 0.17, "sheet_bonds_opened": ["S–Sn from 2.57 to 3.81 Å", "S–Sn from 2.57 to 3.57 Å"], "largest_move_of_a_sheet_atom_A": 1.16, "cell_moment_muB": {"r²SCAN+rVV10": 1.0, "HSE06+rVV10": 1.0, "rev-vdW-DF2": 1.0, "RPBE": 1.0}, "highest_filled_and_lowest_empty_level_from_the_upper_vacuum_eV": {"r²SCAN+rVV10": [-6.03, -5.18], "HSE06+rVV10": [-6.27, -5.03]}, "energy_of_bending_the_sheet_alone_eV": 3.57}, "structures": {"about": "Cartesian positions in Å, from r²SCAN+rVV10, of the guest and of 24 of the sheet's atoms about its way.", "cell": [[14.62, 0.0, 0.0], [-7.31, 12.662, 0.0], [0.0, 0.0, 17.0]], "empty": ["Sn -0.91 1.58 0.00", "S 0.91 0.53 1.46", "S -0.91 -0.53 -1.46", "Sn -2.74 4.75 0.00", "S -0.91 3.69 1.46", "S -2.74 2.64 -1.46", "Sn 0.91 -1.58 0.00", "S 2.74 -2.64 1.46", "S 0.91 -3.69 -1.46", "Sn 2.74 1.58 0.00", "S 4.57 0.53 1.46", "S 2.74 -0.53 -1.46", "Sn 0.91 4.75 0.00", "S 2.74 3.69 1.46", "S 0.91 2.64 -1.46", "Sn 4.57 -1.58 0.00", "S -4.57 -2.64 1.46", "Sn -4.57 1.58 0.00", "S -2.74 0.53 1.46", "S -4.57 -0.53 -1.46", "Sn -0.91 -4.75 0.00", "Sn -2.74 -1.58 0.00", "S -0.91 -2.64 1.46", "S -2.74 -3.69 -1.46"], "top_of_the_path": ["Co -0.41 -0.18 -0.87", "Sn -1.12 1.87 0.19", "S 0.78 0.43 1.26", "S -1.21 -0.76 -2.56", "Sn -2.78 4.82 0.08", "S -0.91 3.84 1.60", "S -2.83 2.76 -1.40", "Sn 1.08 -1.88 -0.06", "S 2.80 -2.67 1.48", "S 0.99 -3.88 -1.51", "Sn 2.68 1.55 -0.06", "S 4.51 0.52 1.46", "S 2.84 -0.58 -1.51", "Sn 0.95 4.79 0.00", "S 2.71 3.65 1.47", "S 0.86 2.70 -1.44", "Sn 4.64 -1.57 -0.02", "S -4.44 -2.57 1.43", "Sn -4.62 1.60 0.09", "S -2.83 0.58 1.56", "S -4.55 -0.46 -1.43", "Sn -0.93 -4.80 0.02", "Sn -2.59 -1.49 -0.12", "S -0.86 -2.72 1.45", "S -2.70 -3.71 -1.47"]}, "run_times": ["relaxation with r²SCAN+rVV10 in our DFT code (3 atoms): 7 s on 8 vCPUs (AMD EPYC).", "starting structures, relaxed by the learned potential PET-MAD-S 1.6 (48 atoms): 23 s on 4 vCPUs (AMD EPYC).", "r²SCAN+rVV10 relaxations in our DFT code, with searches for lower electronic states, 12 runs (48 to 49 atoms): 19 to 231 s each on 16 vCPUs (AMD EPYC).", "a search for resting places and paths, by the learned potential PET-MAD-S 1.6 (49 atoms): 743 s on 8 vCPUs (AMD EPYC).", "r²SCAN+rVV10 climbing elastic band in our DFT code, with a search for lower electronic states at its top, 6 runs (49 atoms): 484 to 2,107 s each on 16 vCPUs (AMD EPYC).", "single points in our DFT code, with searches for lower electronic states, by r²SCAN+rVV10, rev-vdW-DF2, RPBE, 4 runs (1 to 49 atoms): 118 to 258 s each on 16 vCPUs (AMD EPYC).", "HSE06+rVV10 single point in our DFT code, started from r²SCAN+rVV10's, with searches for lower electronic states, 4 runs (1 to 49 atoms): 19 to 36 s each on one H200.", "single points in our DFT code, with searches for lower electronic states, by r²SCAN+rVV10 (48 atoms): 48 s on 16 vCPUs (AMD EPYC).", "r²SCAN+rVV10 relaxation of the solid metal in our DFT code (2 atoms): 12 s on 8 vCPUs (AMD EPYC)."]}